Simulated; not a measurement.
{"material": "amorphous SiO₂/largely crystalline HfO₂ with an oxide layer of B", "family": "dipole layers between amorphous silica and largely crystalline hafnia", "design": {"dopant": "B", "codopant": null, "share": 50}, "added_cations_1e14_per_cm2": {"B": 7.26}, "method": "Learned potentials made this structure. NEP89 quenched the two films, and PET-MAD relaxed them, and then, with every mass set to 25 u, melted the middle of the stack at 5000 K, held it at 3200 K for 4.5 ps, cooled it to 1400 K in 9 ps and then to 100 K, and relaxed it. r²SCAN at 500 eV (PAW, Γ point, dipole correction) then relaxed it for up to 12 steps, towards 0.12 eV/Å. Atoms tagged 0 stayed where the potentials put them, and those tagged 2 moved as one body. A threshold shift is the vacuum step of a blank, which is the same stack with a layer of HfO₂, less this stack's.", "check_against_measurements": "This method missed its check: for six elements, differences between mean shifts were 0.32 V off, where 0.25 was allowed and predicting no change gives 0.44. That supports a large change's direction, and not its size. The other quantities are unchecked. No measured shift was compared for B.", "limits": "There is no silicon channel, gate metal or fixed charge, and the layer was put at the interface by hand. The potentials have no explicit long-range electrostatics. PET-MAD's energies favour large dipoles more than r²SCAN's do, so it probably exaggerates differences between layers. The slab's free faces can set its gap.", "note": "This is one small glass. Its step scatters by about 0.8 V from glass to glass, so only the mean of many is a prediction. A state's shares are as the DFT code divides it among the atoms, and another division would give other shares.", "caution": "Some of these results are doubtful; see the notes after them.", "zero_of_the_shifts": "The blank only adds HfO₂ to HfO₂, which should shift nothing, yet its vacuum step lies 0.26 ± 0.05 V from that of the stack with no layer, for an unknown cause. So the zero of these shifts is unsure by about that much, and those from the blank were mostly more negative than the measured ones. This layer's mean shift is negative from the blank and positive from the stack with no layer, so the calculation doesn't show which way it moves a threshold.", "threshold_shift_of_all_cells_V": {"mean": -0.07, "standard_error": 0.08, "cells": 127, "mean_from_the_stack_with_no_layer": 0.189}, "r2SCAN": {"vacuum_step_hafnia_less_silica_eV": -1.286, "slab_gap_eV": 4.005, "highest_filled_state_shares": {"O": 0.96, "Si": 0.0, "Hf": 0.04, "B": 0.0}, "lowest_empty_state_shares": {"O": 0.46, "Si": 0.0, "Hf": 0.54, "B": 0.0}, "threshold_shift_V": -0.273, "largest_force_left_eV_per_angstrom": 0.243, "dopants": {"B": {"effective_coordination_number": 2.96, "oxygen_bond_angstrom": 1.367, "share_of_its_oxygens_on_Si": 0.48, "share_of_its_oxygens_on_Hf": 0.48}}, "Si_O_Si_bridges": 39, "oxygens_on_one_Si": 18, "O_O_bonds": 0}, "structure_from_the_learned_potentials": {"cell_angstrom": [10.5, 10.5, 29.0], "elements": "O O Si O O O O Si Si O O Si O O O Si O O Si Si Si O O Si O O O Si O O Si Si O O O O O Si Si O O O Si Si O O Si O O Si O O O O O O O O O Si O Si Si O O O O Si Si O O Si O Hf O Hf O Hf Hf O O Hf Hf O O O O Hf O O O O O O O Hf O Hf O Hf O Hf O O Hf O O Hf O O O Hf O Hf O O O O O Hf O O O Hf O O O O Hf Hf O Hf Hf Hf O O O Hf O O O O O Hf B O B B O O O B O O B O O O B O B O B O", "tags": "01110100010100111001001000001100110001001010111011101010000110101111011111221112112122221122211211111212211122222222111112111212122112122221122211111111111111111111", "positions_angstrom": [[2.293, 9.936, 7.349], [8.97, 2.092, 12.272], [4.488, 6.097, 11.725], [3.174, 5.554, 10.917], [10.026, 10.475, 7.554], [7.525, 5.061, 10.368], [7.614, 9.796, 6.245], [3.198, 8.731, 6.754], [0.568, 2.601, 8.822], [4.684, 9.445, 12.871], [9.346, 1.275, 5.457], [3.953, 10.416, 11.82], [1.461, 1.271, 8.83], [9.196, 4.045, 5.588], [4.71, 2.997, 18.64], [6.888, 6.459, 9.797], [8.846, 6.532, 12.105], [6.15, 9.936, 8.401], [1.002, 10.329, 8.248], [1.473, 3.202, 14.184], [3.392, 6.002, 7.631], [3.493, 7.612, 7.907], [10.39, 3.403, 13.744], [0.441, 7.893, 5.954], [5.853, 1.203, 6.439], [0.282, 7.858, 7.596], [1.754, 5.787, 7.697], [6.083, 5.442, 6.896], [8.137, 7.563, 9.912], [4.99, 0.118, 10.57], [0.398, 6.431, 8.406], [9.341, 2.633, 6.378], [1.338, 0.192, 17.16], [3.8, 1.379, 12.49], [2.081, 8.043, 5.682], [0.166, 2.857, 7.28], [4.703, 9.292, 6.273], [2.984, 4.255, 9.926], [6.062, 10.117, 6.784], [10.09, 9.16, 5.373], [0.264, 6.203, 19.121], [6.029, 2.026, 8.9], [2.526, 5.151, 16.299], [9.2, 10.286, 6.149], [0.984, 9.311, 9.486], [1.468, 3.81, 9.473], [0.875, 9.658, 11.048], [9.614, 5.577, 7.81], [10.421, 0.439, 11.208], [5.93, 2.24, 17.96], [9.693, 2.34, 9.666], [6.267, 6.156, 8.339], [3.948, 5.193, 17.072], [4.55, 5.86, 6.429], [2.412, 9.867, 11.557], [10.116, 6.56, 5.442], [7.469, 5.895, 6.123], [5.995, 3.833, 6.9], [8.076, 2.392, 7.357], [6.231, 0.552, 9.615], [4.035, 7.162, 12.836], [9.087, 5.544, 6.234], [9.13, 1.344, 10.822], [3.85, 4.76, 8.6], [10.392, 8.49, 11.63], [3.554, 2.976, 10.757], [5.613, 6.805, 10.762], [9.503, 7.367, 10.876], [6.465, 2.39, 7.382], [2.346, 4.401, 14.871], [0.132, 6.571, 9.975], [8.365, 5.033, 11.745], [4.28, 8.934, 17.433], [8.318, 3.652, 18.71], [4.66, 0.488, 21.618], [8.152, 1.75, 23.197], [9.375, 10.314, 15.698], [1.597, 7.381, 19.881], [1.001, 0.139, 19.188], [6.398, 2.901, 23.625], [7.203, 1.916, 19.044], [10.283, 1.437, 16.432], [9.898, 4.335, 22.094], [9.818, 3.842, 19.958], [4.659, 5.738, 21.612], [9.905, 0.459, 23.571], [1.148, 0.493, 21.613], [4.654, 6.997, 23.194], [9.686, 0.964, 18.435], [7.463, 4.377, 12.94], [9.908, 8.15, 23.624], [8.155, 8.466, 21.81], [4.657, 8.464, 21.805], [6.279, 9.615, 19.949], [6.545, 4.681, 19.695], [4.653, 1.75, 23.197], [8.15, 5.899, 18.541], [7.75, 3.654, 15.373], [5.039, 8.138, 14.784], [4.679, 8.542, 19.318], [3.537, 10.399, 15.378], [1.15, 1.75, 23.195], [2.151, 6.753, 15.995], [1.149, 3.217, 21.804], [1.151, 7.001, 23.19], [9.916, 9.554, 20.057], [7.077, 10.329, 14.888], [9.523, 7.543, 18.098], [6.408, 0.459, 23.568], [4.652, 3.212, 21.802], [2.901, 5.708, 23.556], [9.905, 9.587, 22.097], [8.148, 5.743, 21.613], [2.9, 4.331, 22.091], [8.149, 3.216, 21.806], [1.143, 5.741, 21.61], [7.713, 0.63, 10.379], [5.728, 0.892, 17.154], [8.15, 8.945, 18.172], [2.379, 9.21, 16.359], [2.823, 4.468, 19.976], [2.902, 8.148, 23.622], [2.787, 9.394, 19.938], [4.473, 4.992, 18.962], [9.589, 7.179, 16.255], [6.403, 5.708, 23.57], [1.466, 4.463, 17.299], [6.402, 8.149, 23.627], [5.352, 9.89, 15.807], [6.408, 9.583, 22.099], [8.16, 0.492, 21.615], [1.148, 3.869, 19.119], [8.135, 10.47, 19.393], [6.401, 4.334, 22.096], [5.904, 6.808, 19.023], [9.9, 2.902, 23.624], [2.902, 0.458, 23.564], [8.154, 6.998, 23.198], [2.901, 2.899, 23.622], [9.371, 3.278, 17.095], [1.582, 1.999, 19.118], [1.154, 8.467, 21.8], [9.898, 5.709, 23.566], [2.905, 9.583, 22.097], [3.188, 2.489, 11.996], [1.366, 8.526, 14.784], [6.102, 4.348, 13.307], [9.675, 6.254, 15.248], [1.274, 2.027, 15.256], [0.969, 8.492, 18.278], [9.731, 4.197, 11.644], [8.25, 0.39, 15.178], [8.713, 5.326, 15.134], [5.141, 4.805, 12.475], [4.599, 8.226, 13.519], [5.936, 3.819, 14.529], [6.756, 3.47, 17.14], [8.448, 1.804, 15.134], [6.939, 5.938, 19.161], [3.393, 6.89, 19.331], [9.75, 3.184, 12.565], [2.178, 3.045, 12.72], [1.244, 7.208, 15.003], [0.31, 6.344, 14.473]]}, "structure_after_r2SCAN": {"cell_angstrom": [10.5, 10.5, 29.0], "elements": "O O Si O O O O Si Si O O Si O O O Si O O Si Si Si O O Si O O O Si O O Si Si O O O O O Si Si O O O Si Si O O Si O O Si O O O O O O O O O Si O Si Si O O O O Si Si O O Si O Hf O Hf O Hf Hf O O Hf Hf O O O O Hf O O O O O O O Hf O Hf O Hf O Hf O O Hf O O Hf O O O Hf O Hf O O O O O Hf O O O Hf O O O O Hf Hf O Hf Hf Hf O O O Hf O O O O O Hf B O B B O O O B O O B O O O B O B O B O", "tags": "01110100010100111001001000001100110001001010111011101010000110101111011111221112112122221122211211111212211122222222111112111212122112122221122211111111111111111111", "positions_angstrom": [[2.293, 9.936, 7.349], [8.915, 2.074, 12.263], [4.427, 6.173, 11.645], [3.101, 5.639, 10.854], [10.026, 10.475, 7.554], [7.439, 5.097, 10.403], [7.614, 9.796, 6.245], [3.198, 8.731, 6.754], [0.568, 2.601, 8.822], [4.688, 9.433, 12.811], [9.346, 1.275, 5.457], [3.939, 10.424, 11.801], [1.461, 1.271, 8.83], [9.196, 4.045, 5.588], [4.196, 3.035, 18.511], [6.852, 6.499, 9.796], [8.814, 6.544, 12.107], [6.15, 9.936, 8.401], [1.002, 10.329, 8.248], [1.398, 3.262, 14.24], [3.392, 6.002, 7.631], [3.493, 7.612, 7.907], [10.34, 3.378, 13.726], [0.441, 7.893, 5.954], [5.853, 1.203, 6.439], [0.282, 7.858, 7.596], [1.754, 5.787, 7.697], [6.083, 5.442, 6.896], [8.12, 7.576, 9.913], [4.974, 0.143, 10.552], [0.398, 6.431, 8.406], [9.341, 2.633, 6.378], [1.073, 0.079, 17.209], [3.782, 1.38, 12.475], [2.081, 8.043, 5.682], [0.166, 2.857, 7.28], [4.703, 9.292, 6.273], [2.948, 4.288, 9.924], [6.062, 10.117, 6.784], [10.09, 9.16, 5.373], [-0.421, 6.173, 18.978], [6.029, 2.026, 8.9], [2.245, 5.37, 16.245], [9.2, 10.286, 6.149], [0.98, 9.313, 9.485], [1.445, 3.826, 9.461], [0.861, 9.658, 11.047], [9.614, 5.577, 7.81], [10.408, 0.441, 11.197], [5.491, 2.295, 17.968], [9.694, 2.337, 9.67], [6.267, 6.156, 8.339], [3.616, 5.354, 17.095], [4.55, 5.86, 6.429], [2.396, 9.872, 11.554], [10.116, 6.56, 5.442], [7.469, 5.895, 6.123], [5.995, 3.833, 6.9], [8.076, 2.392, 7.357], [6.224, 0.554, 9.608], [4.034, 7.164, 12.839], [9.087, 5.544, 6.234], [9.112, 1.335, 10.813], [3.85, 4.76, 8.6], [10.375, 8.489, 11.616], [3.484, 3.032, 10.807], [5.554, 6.904, 10.706], [9.483, 7.367, 10.872], [6.465, 2.39, 7.382], [2.171, 4.573, 14.836], [0.112, 6.566, 9.974], [8.293, 5.057, 11.767], [3.87, 8.887, 17.429], [7.752, 3.829, 18.765], [3.958, 0.453, 21.573], [7.45, 1.714, 23.152], [9.325, 10.488, 15.665], [0.889, 7.305, 19.848], [0.322, 0.072, 19.172], [5.696, 2.866, 23.581], [6.703, 2.078, 19.138], [10.165, 1.591, 16.6], [9.196, 4.3, 22.05], [9.229, 3.92, 19.996], [3.958, 5.702, 21.568], [9.203, 0.424, 23.526], [0.447, 0.458, 21.569], [3.952, 6.962, 23.149], [9.069, 0.771, 18.289], [7.359, 4.417, 12.959], [9.206, 8.115, 23.579], [7.454, 8.43, 21.766], [3.955, 8.429, 21.761], [5.623, 9.599, 19.928], [5.884, 4.702, 19.706], [3.951, 1.714, 23.152], [7.462, 6.007, 18.588], [7.386, 3.699, 15.333], [5.082, 8.16, 14.753], [4.007, 8.533, 19.349], [3.583, 10.391, 15.331], [0.448, 1.715, 23.151], [1.926, 6.983, 15.908], [0.447, 3.182, 21.76], [0.449, 6.965, 23.146], [9.094, 9.514, 20.0], [6.949, 10.475, 15.079], [8.797, 7.683, 18.081], [5.707, 0.424, 23.524], [3.95, 3.176, 21.757], [2.2, 5.673, 23.512], [9.203, 9.552, 22.053], [7.446, 5.708, 21.569], [2.199, 4.295, 22.047], [7.448, 3.181, 21.762], [0.442, 5.706, 21.566], [7.704, 0.617, 10.364], [5.453, 0.831, 17.342], [7.323, 9.03, 17.922], [2.216, 9.354, 16.176], [2.1, 4.367, 19.876], [2.2, 8.112, 23.578], [2.108, 9.364, 19.914], [3.811, 4.986, 19.024], [9.028, 7.303, 16.251], [5.701, 5.673, 23.525], [1.084, 4.769, 17.168], [5.7, 8.114, 23.583], [5.328, 9.763, 15.99], [5.706, 9.548, 22.055], [7.458, 0.457, 21.571], [0.4, 3.983, 18.821], [7.414, 10.513, 19.263], [5.699, 4.299, 22.052], [5.232, 6.851, 19.177], [9.198, 2.866, 23.579], [2.2, 0.423, 23.52], [7.452, 6.962, 23.153], [2.199, 2.864, 23.577], [9.176, 3.426, 17.427], [0.686, 2.041, 18.654], [0.452, 8.432, 21.755], [9.197, 5.674, 23.522], [2.203, 9.548, 22.052], [3.15, 2.502, 12.04], [1.08, 8.688, 14.647], [5.961, 4.336, 13.165], [9.326, 6.34, 15.332], [1.183, 2.191, 15.426], [0.167, 8.539, 18.412], [9.635, 4.197, 11.658], [8.153, 0.532, 15.285], [8.491, 5.28, 15.238], [5.091, 4.835, 12.283], [4.618, 8.24, 13.491], [5.67, 3.735, 14.335], [6.383, 3.438, 17.076], [8.297, 1.97, 15.294], [6.258, 5.988, 19.236], [2.694, 6.871, 19.297], [9.685, 3.172, 12.562], [2.172, 3.028, 12.825], [0.935, 7.395, 14.964], [-0.027, 6.489, 14.596]]}, "notes_on_the_results": {"known_limit": "The melt's height was fixed by an assumed volume for each oxide, mostly near its crystal's, so the added thickness largely repeats that input, and says little about which volumes suit a glass. Also, the blank's own HfO₂ opens about two Si–O–Si bridges a cell, and leaves about four more oxygens on one Si, so a gain in bridges against the blank needn't mean that a layer makes any. "}, "run_times": ["melt and quench of 2 cells with the learned potential PET-MAD, 64 runs (164 atoms): 2,351 to 4,803 s each on 4 vCPUs (AMD EPYC, Intel Xeon).", "r²SCAN relaxation, 128 runs (164 atoms): 96 to 655 s each on 16 vCPUs (AMD EPYC, Intel Xeon).", "HSE06 single point, 4 runs (164 atoms): 414 to 902 s each on 16 vCPUs (AMD EPYC, Intel Xeon)."]}